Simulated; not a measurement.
{"material": "amorphous Hf₇₄Si₂₆ oxide", "nominal_atomic_percent": {"Hf": 24.67, "O": 66.67, "Si": 8.67}, "how_its_cells_were_made": "The learned potential PET-MAD-S 1.6 cooled 6 melts of about 102 atoms (starting temperature 4300 to 4400 K) at 94 to 98 K/ps, with its pressure corrected to DFT's, to 45% of their starting temperature, and then to 300 K in a few ps. VASP, in r²SCAN+rVV10 without spin, then relaxed each glass's atoms and volume at 0 K. Springs kept the hot anions from pairing. So fast a quench leaves more disorder than a real glass has, and the composition may really crystallise or unmix.", "cell": "Number 3 of 6. One cell's values scatter about the glass's.", "atoms_in_the_cell": {"Hf": 25, "O": 66, "Si": 8}, "structure": {"method": "A learned potential's quench, last relaxed in r²SCAN+rVV10 by our DFT code.", "cubic_cell_side_angstrom": 10.625, "positions_angstrom": {"Hf": [[5.85, 1.09, 2.26], [10.27, 6.29, 3.0], [3.46, 8.49, 10.04], [7.81, 2.35, 5.38], [5.4, 0.16, 8.58], [3.0, 4.61, 3.76], [9.12, 1.66, 8.49], [1.39, 3.72, 7.91], [5.13, 5.4, 9.31], [2.97, 7.01, 6.59], [2.46, 5.43, 0.67], [10.09, 4.0, 0.55], [2.87, 8.75, 3.22], [0.86, 9.29, 5.71], [1.61, 0.59, 8.87], [7.12, 4.18, 2.67], [5.37, 9.65, 5.07], [1.95, 1.78, 1.94], [8.08, 7.14, 0.31], [5.12, 6.83, 2.15], [6.12, 7.68, 7.61], [0.52, 6.54, 8.79], [5.49, 4.37, 5.54], [8.22, 5.0, 8.18], [2.93, 1.41, 5.84]], "O": [[4.61, 0.4, 6.53], [10.06, 9.87, 1.2], [7.36, 4.44, 4.74], [6.97, 7.98, 5.45], [6.4, 8.15, 1.27], [9.08, 5.51, 9.98], [1.34, 0.22, 6.89], [9.58, 2.73, 4.45], [6.77, 6.59, 9.33], [5.19, 4.95, 3.33], [3.06, 6.33, 2.57], [1.08, 4.57, 9.89], [2.58, 3.8, 1.97], [10.01, 7.86, 9.91], [5.41, 8.86, 9.15], [8.03, 9.16, 10.4], [7.21, 1.23, 9.1], [8.96, 7.31, 2.05], [6.62, 3.99, 9.24], [0.89, 8.04, 2.58], [2.79, 2.2, 7.76], [4.68, 0.12, 3.55], [9.22, 8.98, 6.16], [0.33, 2.28, 8.85], [4.1, 1.92, 1.46], [4.55, 8.32, 6.42], [6.1, 2.71, 6.32], [3.7, 8.63, 1.35], [1.74, 10.38, 2.3], [0.91, 4.65, 4.1], [8.89, 0.84, 6.63], [1.04, 2.97, 6.1], [0.23, 2.36, 1.33], [8.5, 3.22, 7.27], [8.25, 6.85, 7.26], [4.36, 6.4, 0.28], [6.78, 2.32, 3.54], [6.61, 2.77, 1.04], [10.25, 5.04, 7.74], [4.18, 6.92, 8.38], [4.75, 8.12, 3.75], [3.46, 10.33, 9.0], [3.77, 4.05, 10.21], [10.08, 10.55, 9.14], [10.45, 9.88, 4.03], [2.04, 7.01, 10.05], [2.39, 1.78, 10.41], [6.74, 5.72, 1.39], [8.62, 2.87, 10.12], [2.17, 5.52, 7.71], [9.5, 6.75, 4.84], [3.72, 5.6, 5.44], [9.06, 4.56, 2.26], [7.19, 0.09, 5.04], [5.96, 5.48, 7.21], [0.6, 5.54, 1.42], [7.37, 10.44, 2.15], [2.6, 10.12, 4.86], [6.95, 9.7, 7.4], [5.09, 2.03, 9.59], [5.73, 0.01, 0.32], [1.15, 7.93, 7.37], [3.81, 3.08, 4.92], [1.99, 7.75, 4.93], [1.42, 9.54, 10.12], [1.57, 2.09, 3.92]], "Si": [[6.88, 2.59, 10.05], [0.47, 3.13, 4.6], [6.91, 9.64, 0.83], [10.37, 9.41, 10.29], [0.29, 9.57, 2.53], [8.49, 7.5, 5.78], [8.06, 10.14, 6.28], [3.87, 2.44, 10.55]]}}, "density": {"method": "The volume that VASP's r²SCAN+rVV10 gave after the learned potential's quench.", "known_error": "It was 4% from the measured density (root mean square) in 45 oxide glasses and dense films.", "g_per_cm3": 7.95}, "thermal_conductivity": {"method": "Calculated by the harmonic theory of Allen and Feldman, in r²SCAN+rVV10 without spin, by our plane-wave PAW DFT code. That relaxed the cell's atoms again at its volume, to 0.003 eV/Å, and found its force constants by perturbation theory, at 500 eV and Γ. They were interpolated to 4×4×4 wavevectors, with the long-ranged forces of the Born charges. A mode's diffusivity sums its couplings to the others by the heat flux, and we gave that sum's delta function a Gaussian's standard deviation of 1.2 meV, which is four spacings of the lower half of the modes. The modes have Bose–Einstein statistics, and the structure is frozen at every temperature. Anharmonicity, the long free paths of sound waves, any electrons' heat and a film's interfaces are left out.", "known_error": "It usually reads low, and it failed its check on films. For about 55 bulk oxide glasses at room temperature, it gave a median 0.8 of the measured value, and 0.65 to 1.1 for eight in ten. About a quarter of those were measured as diffusivities, which we multiplied by our own heat capacities. For 19 oxide and nitride films the median was 0.8 too, but that range was 0.5 to 1.6, and it predicted the changes between one laboratory's films no better than assuming none. In–Zn and In–Ga–Zn oxides read 0.45 to 0.75, and no oxide of Hf or Zr could be checked. Other temperatures are nearly unchecked, and the cold values can be much lower still, as Si₃N₄'s was at 100 K.", "at_300_k_w_per_m_k": 0.758, "along_x_y_and_z_at_300_k_w_per_m_k": [0.749, 0.782, 0.744], "by_temperature_w_per_m_k": {"100 K": 0.368, "150 K": 0.511, "200 K": 0.619, "250 K": 0.7, "300 K": 0.758, "400 K": 0.834, "500 K": 0.877, "600 K": 0.903}}, "dielectric_response": {"method": "Perturbation theory in r²SCAN+rVV10 by our DFT code, on a shifted 2×2×2 mesh, with the ions' part from the harmonic modes at Γ. One soft mode can dominate that part in a cell.", "known_error": "These weren't themselves checked against measurements. In 356 oxide cells both constants were a median 2% above those of a method in VASP, whose static constant erred by about 25% against measured oxides. That one was 1.6 to 1.8 times too high for five of nine films with much La or Zr, and only 0.4 to 0.6 of the four highest measured constants, those of Nb₂O₅, SrTa₂O₆, LaLuO₃ and a bismuth borate.", "electronic_dielectric_constant": 3.92, "static_dielectric_constant": 16.3, "mean_born_charges_e": {"Hf": 4.93, "O": -2.3, "Si": 3.54}}, "run_times": ["r²SCAN+rVV10 relaxation, perturbation theory with a field and Allen–Feldman sums in our DFT code (99 atoms): 712 s on 16 vCPUs (AMD EPYC)."]}